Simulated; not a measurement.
{"step": "CH3CH2CH2CH2* → CH3CH2CHCH2* + H*", "face": "Ir(211)", "about": "Part of a network of reactions for the thermal atomic layer deposition of Ir on itself. The slab was cut from the crystal at rev-vdW-DF2's lattice (a = 3.859 Å), and is 8.5 Å thick, with its lowest 50% of atoms held. It has (111) terraces three atoms wide, between (100) steps. In rev-vdW-DF2's tests of this slab with Cl, CO and an adatom, a finer k-mesh than the energies' moved an energy of adsorption by up to 0.008 eV (0.4%), a wider cell (where the site was the same) by 0.009 eV (0.5%), and more held layers by 0.02 eV (1.2%), where the percentages are of those energies' mean size.", "method": "Plane-wave PAW DFT in our DFT code. rev-vdW-DF2 made the structures and vibrations, from starts that learned potentials proposed, and r²SCAN+rVV10, optB88-vdW and RPBE are single points on those structures. optB88-vdW is close kin to rev-vdW-DF2, so their agreement shows little, and RPBE has no dispersion, so it binds large fragments too weakly. A star marks what is adsorbed. Each fragment is alone in its cell on a clean face, where a film that grows is crowded and rough. Energies are electronic, with no zero-point energy unless they say so. The slab is Ir72, with its lowest 36 atoms held, in a cell of 1.09 nm² by 27.5 Å, with a dipole correction. Its k-mesh is 2×2 shifted for structures and 3×3 shifted for energies, which are extrapolated from a Gaussian smearing of 0.2 eV. Each energy had a search for lower electronic states. rev-vdW-DF2's also tested for a magnet, and the other methods have spin only where it found one. Wavenumbers are with the slab held still, so by the reduced mass the stretch of a bond to one of its atoms is too low, by up to about half where that atom is much the lighter. Reactants and products are each at their lowest found, and apart, from runs that aren't among those timed here. Atoms count as bonded within 1.22 times the sum of their covalent radii plus 0.1 Å, and hollows of different stacking aren't told apart.", "search": "The learned potential PET-MAD began 18 scans and 40 guesses with the bonds half made, and refined the lowest, which it also tried at 24 other places. Another learned potential climbed from 32 copies of the lowest tops. DFT tried 3 of the lowest paths, and a lower one may exist. Moves between sites and conformers are taken to be faster than the step. One calculator jumped between all these structures, which is the likely cause of any warning on its trajectory's energy.", "known_errors": ["Against 15 barriers of small molecules on Ru, Rh, Ir and NiAl, derived from measurements (three are those of functionals that match molecular beams, one of them RPBE), the mean absolute error was 0.41 eV (46% of the mean size) in rev-vdW-DF2, 0.50 (55%) in r²SCAN+rVV10, 0.35 (39%) in optB88-vdW and 0.16 (18%) in RPBE. On average rev-vdW-DF2 put the 7 from the gas 0.56 eV (77%) too low, the 5 splittings on the surface 0.29 eV (31%) too low and the 3 recombinations 0.28 eV (22%) too high. In rev-vdW-DF2, 29 differences between them of over 0.2 eV (0.87 on average) were 58% off, and 86% had the right sign. So rev-vdW-DF2 missed our pass mark (0.2 eV and 25%, with differences under 50% off and 85% right in sign). RPBE met it. Trends between faces are barely tested. No measured case had a halogen, a precursor or a large ligand, or was on Mo or a silicide.", "A random 162 steps were searched again on PET-MAD alone, about three times as hard and from another seed. In rev-vdW-DF2 its top was over 0.1 eV lower (about 14% of a typical barrier) in 24, and that much higher in 11. Only 10 of the lower ones were converged saddles that lead to the products, and those were at most 0.5 eV lower.", "As a test of the program alone, VASP made r²SCAN+rVV10 single points on the same structures for 1099 steps of smaller fragments without spin. Its barriers differed from our DFT code's by a mean 0.004 eV (0.6% of their mean size), and by at most 0.03."], "outcome": "The top is a saddle that was converged on DFT's forces, with a negative curvature along its mode. DFT relaxations from its two sides gave the structures before and after it. Those could stop at 0.05 eV/Å, so either may be a shelf and no true minimum.", "top_above_the_reactants_eV": {"rev-vdW-DF2": 0.17, "r²SCAN+rVV10": 0.09, "optB88-vdW": 0.26, "RPBE": 0.29, "range": "0.20 eV, 99% of their mean size (0.17 eV without RPBE)"}, "reaction_energy_eV": {"rev-vdW-DF2": -0.81, "r²SCAN+rVV10": -0.88, "optB88-vdW": -0.76, "RPBE": -0.59, "range": "0.29 eV, 38% of their mean size (0.12 eV without RPBE)", "signs": "agree"}, "rates": {"about": "By transition-state theory, at kT/h over the highest in free energy of the top and the two sides, with no tunnelling, diffusion or count of equivalent paths. Where two fragments meet, a constant is per site, and is to be multiplied by both coverages. The adsorbate's atoms vibrate harmonically on a rigid slab, with imaginary modes and those under 50 cm⁻¹ raised to that, which understates the entropy of what is loosely bound.", "°C": [200, 300, 400], "forward": {"rev-vdW-DF2_zero_point_change_to_the_top_eV": -0.12, "rev-vdW-DF2_prefactor_over_the_top_at_300_°C_per_s": "3.4e+12", "log10_rate_constant_per_s": {"rev-vdW-DF2": [12.0, 12.1, 12.2], "r²SCAN+rVV10": [12.8, 12.8, 12.8], "optB88-vdW": [10.9, 11.3, 11.5], "RPBE": [10.7, 11.0, 11.3], "range": [2.1, 1.8, 1.5], "range_without_RPBE": [1.9, 1.5, 1.3]}}, "backward": {"rev-vdW-DF2_zero_point_change_to_the_top_eV": 0.02, "rev-vdW-DF2_prefactor_over_the_top_at_300_°C_per_s": "8.8e+12", "log10_rate_constant_per_s": {"rev-vdW-DF2": [2.3, 4.2, 5.5], "r²SCAN+rVV10": [2.3, 4.2, 5.5], "optB88-vdW": [1.8, 3.8, 5.2], "RPBE": [3.4, 5.1, 6.3], "range": [1.6, 1.3, 1.1], "range_without_RPBE": [0.5, 0.4, 0.3]}}}, "in_rev-vdW-DF2": {"apart": {"CH3CH2CH2CH2*": "C to 2 Ir; H to 1 Ir", "CH3CH2CHCH2*": "C to 1 Ir (×2)", "H*": "H to 2 Ir"}, "along_the_path": {"before": {"eV_against_the_top_on_the_structures_mesh": -0.02, "parting_C4–H6_Å": 1.24, "bonded": "C to 2 Ir; H to 1 Ir (×2); C to 1 Ir"}, "top": {"eV_against_the_top_on_the_structures_mesh": 0.0, "parting_C4–H6_Å": 1.39, "bonded": "C to 2 Ir; H to 1 Ir (×2); C to 1 Ir"}, "after": {"eV_against_the_top_on_the_structures_mesh": -0.73, "parting_C4–H6_Å": 2.55, "bonded": "C to 2 Ir; H to 1 Ir; C to 1 Ir; H to 2 Ir"}}, "at_the_top": {"bonds_to_the_slab_Å": {"C1–Ir(s)": [2.17, 2.29], "H2–Ir(s)": [1.96], "C4–Ir(s)": [2.27], "H6–Ir(s)": [1.72]}, "own_bonds_Å": {"C1–H2": 1.16, "C1–C4": 1.48, "C4–H6": 1.39, "C4–C7": 1.52, "C7–C10": 1.52}, "bader_charge_e": -0.01, "bader_charges_e": {"C1": -0.21, "C4": -0.06, "C7": 0.06, "C10": 0.02}, "work_function_eV": {"clean": 5.53, "with_it": 4.53}, "d_band_centre_of_the_bonded_atoms_when_clean_eV": -1.9, "largest_move_of_a_slab_atom_Å": 0.11, "wavenumbers_cm-1": "487i 53 63 106 154 187 246 317 373 434 511 589 713 773 837 979 1007 1046 1082 1115 1125 1180 1237 1271 1316 1335 1364 1409 1438 1441 1781 2353 2901 2914 2937 2966 2980 3019 3047", "structure_Å": "C1 0.00 0.00 1.71; H2 0.49 -1.02 1.96; H3 0.70 0.82 1.89; C4 -1.33 0.09 2.35; H5 -1.40 0.96 3.03; H6 -2.29 0.71 1.54; C7 -2.00 -1.16 2.88; H8 -1.52 -1.38 3.85; H9 -1.78 -2.00 2.21; C10 -3.51 -1.02 3.07; H11 -4.02 -0.91 2.10; H12 -3.93 -1.92 3.55; H13 -3.77 -0.15 3.69; Ir(s) -1.39 0.41 0.09; Ir(s) 0.76 -1.38 0.05"}}, "run_times": ["a search for a fragment's poses with the learned potential PET-MAD (85 atoms): 873 s on 16 vCPUs (Intel Xeon).", "a search for a step's saddles with the learned potential PET-MAD (85 atoms): 557 s on 16 vCPUs (Intel Xeon).", "rev-vdW-DF2 search for a saddle and its ends in our DFT code, with the learned potential PET-MAD choosing the steps (85 atoms): 1,129 s on 16 vCPUs (AMD EPYC).", "rev-vdW-DF2 relaxation of a slab in our DFT code (72 atoms): 37 s on 16 vCPUs (AMD EPYC).", "rev-vdW-DF2 single point on a slab in our DFT code, with a search for lower electronic states, 3 runs (72 to 85 atoms): 43 to 1,117 s each on 16 vCPUs (AMD EPYC, Intel Xeon).", "r²SCAN+rVV10 single point on a slab in our DFT code, with a search for lower electronic states, 2 runs (72 to 85 atoms): 302 to 455 s each on 16 vCPUs (AMD EPYC, Intel Xeon).", "optB88-vdW single point on a slab in our DFT code, with a search for lower electronic states, 2 runs (72 to 85 atoms): 74 to 76 s each on 16 vCPUs (AMD EPYC).", "RPBE single point on a slab in our DFT code, with a search for lower electronic states, 2 runs (72 to 85 atoms): 53 to 77 s each on 16 vCPUs (AMD EPYC).", "searches for saddles and their ends with a learned potential, and not DFT (85 atoms): 15 s on one shared H100.", "rev-vdW-DF2 force constants of an adsorbate by finite differences in our DFT code, 3 runs (85 atoms): 446 to 709 s each on 16 vCPUs (AMD EPYC, Intel Xeon)."]}